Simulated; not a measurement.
{"formula": "Bi4As3S", "space_group": "Pm", "property": "surface energy and work function", "of": {"face": "(1 0 0)", "terminations": ["2 As, with 2 Bi at 1.45 Å beneath it as cut", "2 Bi, with S at 1.34 Å beneath it as cut"]}, "method": {"name": "r²SCAN+rVV10 on a slab", "program": "dft", "known_error": "In our r²SCAN tests, work functions were 0.2 eV too low on average and up to 0.7 (37 faces of 16 crystals), and five elements' mean surface energies within 21% of measurement; compounds' are untested."}, "notes": ["The surface stress is rough: in our test on one face of a metal, it went from 0.8 to 1.9 N/m with the mesh and the thickness.", "The cut breaks 19.2 Bi–As (3.12 to 3.18 Å) bonds per nm², for the two new faces together.", "The slab's two sides differ, so its energy and stress are their means, and any pair of numbers is in the order of the terminations.", "The slab is bare and stoichiometric. A learned potential (PET-OMat) chose its cut and starting positions, from which r²SCAN+rVV10 relaxed it, with its middle held. A reconstruction may have been missed, and no other thickness was tried.", "The values leave out spin–orbit coupling."], "caution": "Some of these results are doubtful; see the notes after them.", "structure": {"cell": {"a": 7.36, "b": 4.334, "c": 7.211, "beta": 110.33}, "sites": [["Bi", "1a", 0, 0, 0], ["Bi", "1a", 0.4951, 0, 0.4957], ["Bi", "1b", 0.0046, 0.5, 0.5115], ["Bi", "1b", 0.5029, 0.5, 0.012], ["As", "1a", 0.214, 0, 0.7456], ["As", "1a", 0.7135, 0, 0.2454], ["As", "1b", 0.2118, 0.5, 0.2425], ["S", "1b", 0.6937, 0.5, 0.736]], "relaxed_in": "r²SCAN+rVV10", "starting_structure": "a calculated one from the Alexandria database", "slab": {"atoms": 16, "thickness_A": 13.8, "surface_cell": {"a": 4.33, "b": 7.21, "gamma": 90.0}}}, "values": {"mean_surface_energy_J_per_m2": 0.44, "work_function_eV": [5.35, 3.92], "mean_tensile_surface_stress_averaged_over_directions_N_per_m": 2.3, "outer_atoms_move_out_from_slab_middle_A": [{"As": 0.25}, {"Bi": {"least": -0.18, "greatest": 0.59}}]}, "ground_state": {"method": "r²SCAN+rVV10", "program": "dft", "energy_above_hull_meV_per_atom": 73, "magnetic_order": "none"}, "notes_on_the_results": {"notes": ["Relaxing moves Bi atoms by up to 1.2 Å, so the values are of a face that has rearranged, and may no longer end as it was cut.", "Another cut of this face gives 0.41 J/m², as the mean of its two sides."]}, "run_times": {"this_property": ["The learned potential PET-OMat, first guess at the structure, which DFT may not use (8 atoms): 7 s on 4 vCPUs (AMD EPYC).", "The learned potential PET-OMat, screening and relaxations of candidate slabs, 3 runs (at most 112 atoms): from 51 s (1 face) to 2.4 min (13 faces) on 16 vCPUs (Intel Xeon), summing to 4.2 min.", "r²SCAN+rVV10 relaxation in a fixed cell, 5 runs (cell with vacuum): from 15 s (16 atoms, 45 k-points, 6 steps) to 74 s (24 atoms, 45 k-points, 12 steps) on 16 vCPUs, summing to 3.2 min.", "r²SCAN+rVV10 single point, 8 runs: from 30 s (24 atoms, 91 k-points, cell with vacuum) to 2.0 min (16 atoms, 490 k-points) on 16 vCPUs, summing to 10 min.", "Together these used 4.7 vCPU-hours.", "These runs were for 5 cuts of its faces together."]}}